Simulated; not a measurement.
{"formula": "VPoS2", "space_group": "C2/m", "property": "relaxed structure and formation energy", "method": {"name": "r²SCAN+rVV10", "program": "our DFT code", "known_error": "On layered crystals in our tests, it missed measured formation enthalpies by 0.08 eV per atom and volumes by 1.9% on average."}, "notes": ["DFT took every step of the relaxation. No distortion of lower symmetry was looked for, except any that an order of spins or orbitals brings, so the crystal may be unstable against one.", "The values with spin–orbit coupling rest on a further run, with no atom moved and the spins started along c. All the others leave it out. In our tests on six compounds, our DFT code and VASP differed by 0.01 eV per atom on average in the coupling's effect on the formation energy.", "The hull is built from a list of measured and predicted phases of these elements, in the same method. Most of those were relaxed by a learned potential and then loosely by DFT, which in a few left the potential's cell as it was.", "In our tests the cohesive energies of 22 transition metals missed by 0.4 eV per atom on average, and a compound carries its elements' errors in proportion.", "Without spin–orbit coupling, which lowers free atoms of Tl, Pb, Bi and Po, the cohesive energy is too high.", "The density takes Po's mass number as 209.", "The states at the Fermi level are averaged over about 0.1 eV.", "A label such as V1 counts that element's sites, in the structure's order.", "Nearly all the compounds of Po from which the hull is built are copies of like elements' compounds, so a missing competing phase is likelier than usual.", "Polonium has no stable isotope, so this crystal is radioactive.", "Without a U, r²SCAN+rVV10 can turn an insulating sulfide or selenide with moments into a metal, as r²SCAN did GaV₄S₈ in our tests, though most such metals had no gap in HSE06 either.", "r²SCAN+rVV10 can give a metal moments that are too large, or that the real one lacks, and can choose the wrong order."], "caution": "Some of these results are doubtful; see the notes after them.", "structure": {"cell": {"a": 11.339, "b": 6.577, "c": 10.846, "beta": 112.04}, "sites": [["V", "4g", 0, 0.2304, 0], ["V", "4i", 0.2363, 0, 0.9914], ["Po", "4i", 0.1033, 0, 0.4423], ["Po", "4i", 0.408, 0, 0.5733], ["S", "4i", 0.1381, 0, 0.1469], ["S", "4i", 0.3692, 0, 0.8679], ["S", "8j", 0.1162, 0.2529, 0.8594]], "relaxed_in": "r²SCAN+rVV10", "before_relaxation": {"source": "a guess, made by putting other elements into another crystal's structure, with its cell estimated from like compounds, by learned potentials and a fit to DFT's volumes", "space_group": "P2/m", "cell": {"a": 5.556, "b": 3.29, "c": 10.844, "beta": 97.51}, "sites": [["V", "1a", 0, 0, 0], ["V", "1e", 0.5, 0.5, 0], ["Po", "2m", 0.2608, 0, 0.5493], ["S", "2m", 0.3674, 0, 0.134], ["S", "2n", 0.1319, 0.5, 0.8658]]}}, "values": {"formation_energy_eV_per_atom": -0.752, "energy_above_hull_meV_per_atom": 51, "cohesive_energy_eV_per_atom": 4.14, "band_gap_eV": 0.0, "states_at_fermi_level_per_eV_per_atom": 0.38, "unenhanced_sommerfeld_coefficient_mJ_per_K2_per_mol_of_atoms": 0.9, "density_g_per_cm3": 5.74, "volume_Å3_per_atom": 23.43, "magnetic_order": "ferromagnetic", "kind_of_order_is_decided_in_this_method": false, "net_moment_μB_per_formula_unit": 1.1, "formation_energy_with_spin_orbit_eV_per_atom": -0.765, "band_gap_with_spin_orbit_eV": 0.0, "states_at_fermi_level_with_spin_orbit_per_eV_per_atom": 0.35, "dimensions_of_bonding": 2, "is_polar": false, "nearest_neighbours_Å": {"V–S": 2.28, "Po–Po": 3.04}, "neighbours": {"V1": "6 S (2 at 2.33, 2 at 2.36 and 2 at 2.41 Å) and 3 V (1 at 3.03 and 2 at 3.11 Å) [VS₆ octahedron, angles 85 to 99°]", "V2": "6 S at 2.28 to 2.45 Å and 4 V (2 at 3.11 and 2 at 3.30 Å) [VS₆ octahedron, angles 83 to 97°]", "Po1 and Po2": "4 Po at 3.04 to 3.29 Å", "S1": "3 V (2 at 2.33 and 1 at 2.34 Å)", "S2": "3 V (1 at 2.36 and 2 at 2.41 Å)", "S3": "3 V (1 at 2.28, 1 at 2.36 and 1 at 2.45 Å)"}, "lowest_mixture_of_other_formulas": [{"formula": "V5S8", "space_group": "C2/m", "share_of_atoms": 0.542, "formation_energy_eV_per_atom": -1.218, "structure_is_from": "the Materials Project"}, {"formula": "Po", "space_group": "P3_221", "share_of_atoms": 0.25, "formation_energy_eV_per_atom": -0.024, "lies_below_the_elements_reference": true, "structure_is_by_analogy": true}, {"formula": "VS4", "space_group": "C2/c", "share_of_atoms": 0.208, "formation_energy_eV_per_atom": -0.661, "structure_is_from": "the Materials Project"}], "energy_above_that_mixture_meV_per_atom": 51}, "notes_on_the_results": {"notes": ["The crystal's relaxation began in space group P2/m with 8 atoms in the primitive cell, and didn't keep that symmetry.", "Through its 6 S, each V shares edges with 6 V. That count leaves out Po.", "The strongest bonds, judged by their lengths, form layers, and the shortest contact between those is Po–S at 3.37 Å.", "The formation energy is relative to bcc V, simple cubic Po and orthorhombic S₈.", "No other structure of this formula was found to lie lower.", "The magnetic order is undecided, since the lowest states are too close to rank with confidence."]}, "run_times": {"relaxation_and_ground_state": ["Our DFT code, r²SCAN+rVV10 single point, 2 runs (8 atoms): 23 s (180 k-points, light settings) and 82 s (60 k-points, spin-polarised) on 4 vCPUs (Intel Xeon).", "Our DFT code, r²SCAN+rVV10 single point, 24 runs (spin-polarised): from 8 s (8 atoms, 192 k-points, light settings) to 2.3 min (32 atoms, 48 k-points, light settings) on 16 vCPUs, summing to 17 min.", "Our DFT code, r²SCAN+rVV10 relaxation, 15 runs (spin-polarised): from 4.3 min (8 atoms, 210 k-points, 20 steps) to 66 min (32 atoms, 54 k-points, 31 steps) on 16 vCPUs, summing to 5.3 h.", "Our DFT code, r²SCAN+rVV10 single point with band energies (16 atoms, 240 k-points, bands at 183 k-points, spin-polarised): 70 s on 16 vCPUs (AMD EPYC).", "Our DFT code, r²SCAN+rVV10 single point with density of states (16 atoms, 63 k-points, 504-point k-mesh for the density of states, spin-polarised): 39 s on 16 vCPUs (AMD EPYC).", "Our DFT code, r²SCAN+rVV10+SOC single point with density of states (16 atoms, 63 k-points, 504-point k-mesh for the density of states): 5.1 min on 16 vCPUs (AMD EPYC).", "Together these used 91 vCPU-hours."]}}